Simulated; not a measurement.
{"formula": "Mg4Mo3O12", "space_group": "Pnma", "property": "band gap and magnetic moments under pressure", "method": {"name": "r²SCAN+U (U = 2.7 eV on Mo), from cells of slightly less and more volume with the shape and atoms relaxed, at 0 K", "program": "dft", "known_error": "In our tests of r²SCAN on nine mostly stiff crystals without moments, the gap's dE/d ln V was on average 1.0 eV from the measured one and its dE/dP 7 meV per GPa, though a soft crystal's error per GPa can be many times that, and those tests say nothing of a magnet's slopes."}, "notes": ["The remaining notes are on the crystal's structure and ground state.", "The gap in r²SCAN+U may be too narrow, but a U on Mo or W can also open a gap in a crystal that is really a metal.", "r²SCAN+U can choose the wrong magnetic order, or give one to a crystal that really has none.", "A U can give moments to a compound with one d electron that really has none, as it does the metal SrVO₃, and VO₂, whose ions really pair."], "caution": "Some of these results are doubtful; see the notes after them.", "structure": {"cell": {"a": 5.145, "b": 10.599, "c": 17.074}, "sites": [["Mg", "4c", 0.0766, 0.25, 0.2495], ["Mg", "4c", 0.2775, 0.25, 0.6969], ["Mg", "8d", 0.2379, 0.0709, 0.5264], ["Mo", "4c", 0.2736, 0.25, 0.0548], ["Mo", "8d", 0.2163, 0.0343, 0.8329], ["O", "4c", 0.0611, 0.25, 0.5052], ["O", "4c", 0.3356, 0.25, 0.156], ["O", "8d", 0.0229, 0.6245, 0.2764], ["O", "8d", 0.0434, 0.623, 0.1201], ["O", "8d", 0.0815, 0.1154, 0.0362], ["O", "8d", 0.0838, 0.0045, 0.4227], ["O", "8d", 0.1757, 0.6215, 0.7916]], "relaxed_in": "r²SCAN+U (U = 2.7 eV on Mo)", "starting_structure": "a calculated one from the Materials Project"}, "values": {"gap_slope_with_pressure_meV_per_GPa": null, "gap_slope_with_log_volume_eV": null, "least_direct_gap_slope_with_log_volume_eV": null, "log_moment_slope_with_log_volume": 0.11, "hydrostatic_bulk_modulus_GPa": 98.1}, "ground_state": {"method": "r²SCAN+U", "program": "dft", "energy_above_hull_meV_per_atom": 58, "band_gap_eV": 1.24, "magnetic_order": "antiferromagnetic"}, "notes_on_the_results": {"notes": ["With 2% less and more volume (steps of 0.02 in ln V), and the shape and atoms relaxed, in the same magnetic order, the pressure changes by +2.07 and −1.86 GPa, which is a bulk modulus of 98.1 GPa. Each 1% of volume changes a by 0.31%, b by 0.23% and c by 0.45%.", "The r²SCAN+U gap changes by +35 meV when squeezed and by −45 meV when stretched. Those make no single slope. The squeezed side alone gives a dE/d ln V of −1.77 eV and the stretched side −2.24, and neither counts as a result.", "The least direct gap changes by +54 meV when squeezed and by −63 meV when stretched. Those make no single slope. The squeezed side alone gives a dE/d ln V of −2.69 eV and the stretched side −3.16, and neither counts as a result.", "The integral of the spin density's size, which is 0.12 μB per atom, changes by −0.22% when squeezed and by +0.22% when stretched, so d ln m/d ln V is 0.11."]}, "run_times": {"this_property": ["r²SCAN+U relaxation in a fixed cell, 6 runs (76 atoms, 48 k-points, spin-polarised): from 6.2 min to 7.8 min (both of those: 8 steps) on 16 vCPUs, summing to 40 min.", "r²SCAN+U single point with band energies, 3 runs (76 atoms, 48 k-points, spin-polarised): from 2.5 min to 3.9 min (both of those: bands at 49 k-points) on 16 vCPUs (AMD EPYC), summing to 9.6 min.", "Together these used 13 vCPU-hours."]}}